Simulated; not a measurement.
{"formula": "FeOF", "space_group": "Pmn2_1", "property": "infrared spectrum", "method": {"name": "r²SCAN+U (U = 2.5 eV on Fe), from the harmonic vibrations at Γ and the Born charges, with those charges from Berry phases, and with the electronic permittivity in HSE06", "program": "dft", "known_error": "In our tests of r²SCAN on 200 measured infrared and Raman lines of 41 crystals, half of the frequencies were within 1.6% and nine in ten within 7%, soft ones worst, but no intensity was compared with a measurement; none of those tests was on a magnet."}, "notes": ["In our tests HSE06's electronic permittivity was 5% below the measured one in MnO, and 7 to 25% below PBEsol+U's in four oxides.", "By symmetry, the optical modes are 3A2, seen in Raman spectra alone; and 5A1 + 2B1 + 5B2, seen in both Raman and infrared spectra.", "Only a few kinds of bond are examined in naming a mode's motion, so it may also stretch others.", "The lines are at their harmonic, transverse frequencies. Stability away from Γ wasn't calculated. Intensities are areas, averaged over directions and for a mole of the formula as it's written. A relative one has the largest as 100, and is null where symmetry forbids the line. Brackets give the direction of the field that is absorbed. Only the main shares of the kinetic energy are given.", "The remaining notes are on the crystal's structure and ground state.", "A non-collinear magnetic order, of which none was calculated, may be lower.", "In our tests on oxides, the gap in r²SCAN with a U missed measured ones by 0.5 eV on average, and was about as often too wide as too narrow.", "r²SCAN+U can choose the wrong magnetic order, or give one to a crystal that really has none."], "values": {"infrared_active_lines": 12, "strongest_line_cm-1": 462, "its_intensity_km_per_mol": 669, "total_intensity_km_per_mol": 2174, "highest_polar_longitudinal_frequency_cm-1": 771, "lines": [{"frequency_cm-1": 104, "symmetry": "A1 (∥ c)", "relative_intensity": 0, "raman_active": true, "kinetic_energy": "F 62%, O 37%"}, {"frequency_cm-1": 162, "symmetry": "A2", "relative_intensity": null, "raman_active": true, "kinetic_energy": "Fe 90%"}, {"frequency_cm-1": 216, "symmetry": "B1 (∥ a)", "relative_intensity": 34, "raman_active": true, "kinetic_energy": "F 78%, Fe 21%"}, {"frequency_cm-1": 229, "symmetry": "A1 (∥ c)", "relative_intensity": 36, "raman_active": true, "kinetic_energy": "O 44%, F 30%, Fe 27%"}, {"frequency_cm-1": 234, "symmetry": "B2 (∥ b)", "relative_intensity": 18, "raman_active": true, "kinetic_energy": "F 68%, Fe 22%"}, {"frequency_cm-1": 247, "symmetry": "A2", "relative_intensity": null, "raman_active": true, "kinetic_energy": "F 99%"}, {"frequency_cm-1": 308, "symmetry": "A1 (∥ c)", "relative_intensity": 4, "raman_active": true, "kinetic_energy": "Fe 79%, F 19%"}, {"frequency_cm-1": 323, "symmetry": "B2 (∥ b)", "relative_intensity": 31, "raman_active": true, "kinetic_energy": "F 45%, Fe 31%, O 24%"}, {"frequency_cm-1": 347, "symmetry": "B2 (∥ b)", "relative_intensity": 0, "raman_active": true, "kinetic_energy": "Fe 66%, O 24%"}, {"frequency_cm-1": 374, "symmetry": "A1 (∥ c)", "relative_intensity": 2, "raman_active": true, "kinetic_energy": "F 68%, Fe 22%"}, {"frequency_cm-1": 414, "symmetry": "B2 (∥ b)", "relative_intensity": 11, "raman_active": true, "kinetic_energy": "F 51%, O 34%, Fe 16%"}, {"frequency_cm-1": 462, "symmetry": "B1 (∥ a)", "relative_intensity": 100, "raman_active": true, "kinetic_energy": "O 81%, Fe 17%", "motion": "stretches Fe–O"}, {"frequency_cm-1": 512, "symmetry": "A2", "relative_intensity": null, "raman_active": true, "kinetic_energy": "O 89%", "motion": "stretches Fe–O"}, {"frequency_cm-1": 599, "symmetry": "A1 (∥ c)", "relative_intensity": 76, "raman_active": true, "kinetic_energy": "O 90%", "motion": "stretches Fe–O"}, {"frequency_cm-1": 734, "symmetry": "B2 (∥ b)", "relative_intensity": 12, "raman_active": true, "kinetic_energy": "O 91%", "motion": "stretches Fe–O"}]}, "structure": {"cell": {"a": 3.044, "b": 4.641, "c": 4.695}, "sites": [["Fe", "2a", 0, 0.2078, 0], ["O", "2a", 0, 0.9474, 0.3061], ["F", "2a", 0, 0.5494, 0.7]], "relaxed_in": "r²SCAN+U (U = 2.5 eV on Fe)", "starting_structure": "a calculated one from the Materials Project"}, "ground_state": {"method": "r²SCAN+U", "program": "dft", "energy_above_hull_meV_per_atom": 7, "magnetic_order": "antiferromagnetic"}, "notes_on_the_results": {"notes": ["The Born charges, as means over directions and each element's atoms, are 3.69 for Fe, −2.21 for O and −1.48 for F. A line's dipole needn't follow from the mean Born charges, since their principal values run from 2.84 to 4.25 for Fe, from −2.89 to −0.95 for O and from −2.23 to −0.76 for F."]}, "run_times": {"this_property": ["r²SCAN+U finite-difference Γ-point phonons with their ground state (6 atoms, 192 k-points, spin-polarised): 54 s on 16 vCPUs (AMD EPYC).", "r²SCAN+U single point with Berry-phase polarisation, 7 runs (6 atoms, 420 k-points, spin-polarised): 19 to 24 s each on 4 vCPUs (AMD EPYC), summing to 2.5 min.", "r²SCAN+U single point with Berry-phase polarisation, 6 runs (6 atoms, 420 k-points, spin-polarised): 9 to 14 s each on 16 vCPUs, summing to 72 s.", "HSE06 single point (6 atoms, 72 k-points, spin-polarised): 16 s on 16 vCPUs (AMD EPYC).", "HSE06 DFPT permittivity and Born charges with their ground state (6 atoms, 72 k-points, further k-points of its own for the field's response, spin-polarised): 1.9 min on 16 vCPUs (AMD EPYC).", "Together these used 79 vCPU-minutes."]}}